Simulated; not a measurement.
{"series": "Se on N's site in different crystals, at a charge of −1, as a scatterer of heat", "what_changes": "the host, in order of its own conductivity", "about": "These values are gathered from the members' own records, and the series may have further members that aren't given here. A pair of members is compared in the methods that have both. The methods disagree on it if two put it in opposite orders, each by more than any stated margin, and it's otherwise too close to tell if one is within that margin. Signs are counted likewise. A percentage is null where the mean size is within the margin. Agreement between methods doesn't show that they're right.", "quantities": [{"quantity": "the thermal resistivity that 1e20 defects per cm³ add at 300 K, in m K/kW", "methods_and_checks": ["Each value is from VASP's force constants in that method, our T-matrix for one defect, and phono3py's Boltzmann equation, with our own sum over the three lowest branches. HSE06 and PBEsol take part of their force constants from r²SCAN, so the three aren't independent. Scattering by free carriers is left out, and for dopants that give them the measured added resistivity is typically four times r²SCAN's. For other impurities r²SCAN's is typically off by a factor of 1.6, either way. Both missed our pass mark of 1.5. Defects nearly always lower the conductivity, so the tally of signs says little here."], "members": [{"member": "β-Si3N4", "note": "It's at 2c (0.3333, 0.6667, 0.25). Our conductivity of pure β-Si3N4 is 1.5 to 2 times the measured one.", "r²SCAN": 8.03, "HSE06": 8.07, "PBEsol": 9.48}, {"member": "AlN", "r²SCAN": 6.12, "HSE06": 6.16, "PBEsol": 6.87}], "agreement": {"all methods": {"on_each_member's_sign": {"agree": 2, "disagree": 0}, "on_each_pair's_order": {"agree": 1, "disagree": 0}}, "HSE06 against r²SCAN": {"on_each_member's_sign": {"agree": 2, "disagree": 0}, "on_each_pair's_order": {"agree": 1, "disagree": 0}, "mean_difference": 0.04, "mean_absolute_difference_as_percent_of_the_mean_size": 0.6, "mean_absolute_difference_in_changes_between_members_as_percent_of_their_mean_size": 0.0}, "PBEsol against r²SCAN": {"on_each_member's_sign": {"agree": 2, "disagree": 0}, "on_each_pair's_order": {"agree": 1, "disagree": 0}, "mean_difference": 1.1, "mean_absolute_difference_as_percent_of_the_mean_size": 15.5, "mean_absolute_difference_in_changes_between_members_as_percent_of_their_mean_size": 36.6}}}, {"quantity": "the fall in the conductivity, as a mean over directions, at 300 K with 1e20 defects per cm³, in per cent", "methods_and_checks": ["Each value is from VASP's force constants in that method, our T-matrix for one defect, and phono3py's Boltzmann equation, with our own sum over the three lowest branches. HSE06 and PBEsol take part of their force constants from r²SCAN, so the three aren't independent. Scattering by free carriers is left out, and for dopants that give them the measured added resistivity is typically four times r²SCAN's. For other impurities r²SCAN's is typically off by a factor of 1.6, either way. Both missed our pass mark of 1.5. Defects nearly always lower the conductivity, so the tally of signs says little here."], "members": [{"member": "β-Si3N4", "note": "It's at 2c (0.3333, 0.6667, 0.25). Our conductivity of pure β-Si3N4 is 1.5 to 2 times the measured one.", "r²SCAN": 62.6, "HSE06": 62.6, "PBEsol": 61.0}, {"member": "AlN", "r²SCAN": 67.5, "HSE06": 67.3, "PBEsol": 67.9}], "agreement": {"margin": 1.0, "all methods": {"on_each_member's_sign": {"agree": 2, "disagree": 0}, "on_each_pair's_order": {"agree": 1, "disagree": 0}}, "HSE06 against r²SCAN": {"on_each_member's_sign": {"agree": 2, "disagree": 0}, "on_each_pair's_order": {"agree": 1, "disagree": 0}, "mean_difference": -0.1, "mean_absolute_difference_as_percent_of_the_mean_size": 0.2, "mean_absolute_difference_in_changes_between_members_as_percent_of_their_mean_size": 4.1}, "PBEsol against r²SCAN": {"on_each_member's_sign": {"agree": 2, "disagree": 0}, "on_each_pair's_order": {"agree": 1, "disagree": 0}, "mean_difference": -0.6, "mean_absolute_difference_as_percent_of_the_mean_size": 1.5, "mean_absolute_difference_in_changes_between_members_as_percent_of_their_mean_size": 40.8}}}, {"quantity": "the guest's mean stiffness against being moved alone, as a change in per cent from that of the atom that it replaces", "methods_and_checks": ["Each value is from VASP's force constants in that method, our T-matrix for one defect, and phono3py's Boltzmann equation, with our own sum over the three lowest branches. HSE06 and PBEsol take part of their force constants from r²SCAN, so the three aren't independent. Scattering by free carriers is left out, and for dopants that give them the measured added resistivity is typically four times r²SCAN's. For other impurities r²SCAN's is typically off by a factor of 1.6, either way. Both missed our pass mark of 1.5."], "members": [{"member": "β-Si3N4", "note": "It's at 2c (0.3333, 0.6667, 0.25). Our conductivity of pure β-Si3N4 is 1.5 to 2 times the measured one.", "r²SCAN": -33.0, "HSE06": -35.0, "PBEsol": -36.0}, {"member": "AlN", "r²SCAN": -17.0, "HSE06": -17.0, "PBEsol": -18.0}], "agreement": {"margin": 2.0, "all methods": {"on_each_member's_sign": {"agree": 2, "disagree": 0}, "on_each_pair's_order": {"agree": 1, "disagree": 0}}, "HSE06 against r²SCAN": {"on_each_member's_sign": {"agree": 2, "disagree": 0}, "on_each_pair's_order": {"agree": 1, "disagree": 0}, "mean_difference": -1.0, "mean_absolute_difference_as_percent_of_the_mean_size": 4.0, "mean_absolute_difference_in_changes_between_members_as_percent_of_their_mean_size": 12.5}, "PBEsol against r²SCAN": {"on_each_member's_sign": {"agree": 2, "disagree": 0}, "on_each_pair's_order": {"agree": 1, "disagree": 0}, "mean_difference": -2.0, "mean_absolute_difference_as_percent_of_the_mean_size": 8.0, "mean_absolute_difference_in_changes_between_members_as_percent_of_their_mean_size": 12.5}}}]}